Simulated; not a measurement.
{"formula": "ZnTaO3F", "space_group": "P-1", "property": "point defect", "of": {"defect": "F vacancy"}, "method": {"name": "HSE06 supercell at one k-point, with the atoms held where r²SCAN left them after a search in PBEsol, and corrected for its size", "program": "VASP 6.6.1, with our DFT code for the band gap and the permittivities, and pydefect 0.10.1 for the correction", "known_error": "Seven anion vacancies' levels were 0.5 eV from measured ones on average."}, "notes": ["Charges from +1 to −3 were calculated, in a supercell of 72 atoms whose images lie 9.9 Å apart. There, at one mean-value k-point, away from Γ, VASP relaxed 13 defect structures with PBEsol, and then, with r²SCAN, the best at each charge that the defect held. A relaxation stops, often at its first step in the second functional, once it is predicted to gain under 4 meV more in the first or 8 meV in the second, and that gain is counted. One that runs out of steps may have up to 50 meV left. The size correction (after Kumagai and Oba) uses a static permittivity of 8.0 to 17.6 by axis.", "Only the nearest neighbours are listed, so longer bonds may be left out.", "In such a compound of Ta, HSE06's gap may be too wide as well as too narrow, and the levels' depths err with it.", "The remaining notes are on the crystal's structure and ground state.", "In a wide-gap oxide of Ti, V, Nb, Ta, Mo or W, the gap in r²SCAN is typically 0 to 15% below the measured edge of absorption, by our tests."], "caution": "Some of these results are doubtful; see the notes after them.", "values": {"host_band_gap_eV": 5.98, "stable_charges": [1, -1], "further_charges_may_be_stable": true, "transition_levels": [{"charges": "+1/-1", "above_valence_band_eV": 4.69, "below_conduction_band_eV": 1.29}]}, "structure": {"cell": {"a": 3.788, "b": 6.655, "c": 6.503, "alpha": 69.05, "beta": 88.51, "gamma": 87.3}, "sites": [["Zn", "2i", 0.1253, 0.3488, 0.2076], ["Ta", "2i", 0.2494, 0.1603, 0.7856], ["O", "2i", 0.212, 0.384, 0.9021], ["O", "2i", 0.2431, 0.3097, 0.4955], ["O", "2i", 0.2504, 0.9191, 0.1417], ["F", "2i", 0.2679, 0.8665, 0.739]], "relaxed_in": "r²SCAN", "starting_structure": "a calculated one from the Open Quantum Materials Database"}, "ground_state": {"method": "r²SCAN", "program": "our DFT code", "energy_above_hull_meV_per_atom": 33, "magnetic_order": "none"}, "notes_on_the_results": {"notes": ["VASP then ran HSE06 on five of the defect's structures and on the perfect cell, with the atoms held. Those are the states that were stable in r²SCAN or might become so, and the hybrid hasn't tested any other charge. The valence-band top is the perfect cell's highest level, moved by r²SCAN's step from its k-point to the true top, and the gap of 6.0 eV is HSE06's by our DFT code. These values leave out spin–orbit coupling, which narrows the ground state's gap by 0.02 eV.", "The study in r²SCAN has these doubts. A charge more negative than −1 would be unusual for this defect, and isn't counted. Whether a charge more negative than −1 is stable isn't known, since that turns on an energy that this method can't give. The hybrid ran only on its structures, so a level beside a charge of −2 isn't settled here either.", "As the Fermi level rises through the gap, the defect's charge seems to go from +1 to −1, then −2. (+1/−1) lies 4.69 eV above the valence-band top and 1.29 eV below the conduction-band bottom. It takes more than one electron at once (negative U), and there the charge 0 lies 0.41 eV higher. (−1/−2) isn't settled, and came out 5.45 eV above the valence-band top and 0.53 eV below the conduction-band bottom.", "Counting from the valence-band top, the study from r²SCAN's energies, in the same gap, has (+1/−1) at 4.59 eV; (−1/−2) at 5.41 eV; (−2/−3) at 5.87 eV. Not all of that study's levels are settled.", "At a charge of +1, its nearest Zn (at first 2.05 Å away) moves about 0.85 Å outwards, and its nearest Ta (at first 2.08 Å away) moves about 0.2 Å outwards. At a charge of −1, one Zn atom nearby moves 1.0 Å towards the site, and then has 3 O at 2.01 to 2.38 Å. At a charge of −2, with one unpaired electron and 67% of the atoms' spin on one Ta, one Zn atom nearby moves 1.1 Å towards the site, and then has 2 O at 1.94 to 2.06 Å, while one other Zn atom moves 0.7 Å towards the site.", "At a charge of −2 the defect has more electrons than its kind usually holds. The extra electrons may be trapped on the host's atoms beside it, and no run shows whether they would be lower if trapped far away."]}, "run_times": {"this_property": ["Our DFT code, r²SCAN single point (12 atoms, 54 k-points): 10 s on 4 vCPUs (AMD EPYC).", "Our DFT code, HSE06 single point with band energies (12 atoms, 45 k-points, bands at 8 k-points): 94 s on 16 vCPUs (AMD EPYC).", "Our DFT code, r²SCAN single point with band energies (12 atoms, 128 k-points, bands at 4 k-points): 14 s on 4 vCPUs (AMD EPYC).", "Our DFT code, r²SCAN DFPT Γ-point phonons, permittivity and Born charges with their ground state (12 atoms, 54 k-points, further k-points of its own for the field's response): 24 s on 16 vCPUs (AMD EPYC).", "pydefect, finite-size charge corrections, 18 runs: 2 to 3 s each on 4 vCPUs, summing to 39 s.", "Its runs, timed or not, include those on the perfect crystal, and the semilocal search for the defect's structures."]}}